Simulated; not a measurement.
{"formula": "Bi2CuHfS5", "space_group": "Cmc2_1", "property": "plasma frequency and Fermi velocity", "method": {"name": "r²SCAN+rVV10", "program": "The DFT code and BoltzTraP2 26.3.1", "known_error": "In our tests on 28 metals, its plasma frequencies missed the measured ones by 13% in the median and were mostly too high, most of all in the magnets Fe and FeSn, at 1.7 and 2.6 times the measured."}, "notes": ["BoltzTraP2 interpolated the bands from 279 irreducible k-points. The sums over the Fermi surface are at 300 K, without spin–orbit coupling. The plasma frequency is Drude's, unscreened. All electrons are taken to have one mean free path λ, which isn't calculated. Correlations that make electrons heavier are left out."], "structure": {"cell": {"a": 3.668, "b": 16.485, "c": 12.799}, "sites": [["Bi", "4a", 0, 0.1116, 0], ["Bi", "4a", 0, 0.1221, 0.3383], ["Cu", "4a", 0, 0.4369, 0.2116], ["Hf", "4a", 0, 0.1891, 0.6345], ["S", "4a", 0, 0.0425, 0.6075], ["S", "4a", 0, 0.2808, 0.9952], ["S", "4a", 0, 0.3055, 0.2697], ["S", "4a", 0, 0.3533, 0.6537], ["S", "4a", 0, 0.4927, 0.8646]], "relaxed_in": "r²SCAN+rVV10", "starting_structure": "a calculated one from the Alexandria database"}, "values": {"plasma_frequency_eV": 1.9, "rms_fermi_velocity_1e5_m_per_s": 3.85, "resistivity_times_mean_free_path_1e-16_ohm_m2": 55.9, "lowest_plasma_frequency_eV": 0.95, "highest_plasma_frequency_eV": 2.81, "resistivity_times_mean_free_path_along_best_axis_1e-16_ohm_m2": 26.3, "resistivity_times_mean_free_path_along_worst_axis_1e-16_ohm_m2": 201}, "ground_state": {"method": "r²SCAN+rVV10", "program": "dft", "energy_above_hull_meV_per_atom": 73, "magnetic_order": "none"}, "notes_on_the_results": {"notes": ["The plasma frequency is 2.81 eV along a, 1.40 along c and 0.95 along b, with a root mean square of 1.90. On their own k-mesh, these sums have 0.20 states per eV and atom at the Fermi level.", "The resistivity times λ is 26.3 × 10⁻¹⁶ Ω m² along a, 93.5 along c and 201 along b, with a harmonic mean of 55.9."]}, "run_times": {"this_property": ["r²SCAN+rVV10 single point with band energies, 5 runs (18 atoms, 144 k-points): from 36 s (bands at 54 k-points) to 1.7 min (bands at 320 k-points) on 16 vCPUs (Intel Xeon), summing to 6.3 min.", "BoltzTraP2, band interpolation and Boltzmann transport, 3 runs (18 atoms, 4 bands): from 2 s (279 irreducible k-points) to 3 s (133 irreducible k-points) on 4 vCPUs (Intel Xeon), summing to 8 s.", "Together these used 1.7 vCPU-hours."]}}